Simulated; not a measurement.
{"formula": "Ba3MoN4", "space_group": "Pbca", "property": "Bader charges", "method": {"name": "r²SCAN, with Bader's analysis of the density", "program": "our DFT code", "known_error": "In our tests on over 100 crystals, our DFT code's and VASP's mean charges of an element differed by 0.01 e in the median, and by about 0.3 e at most, in perchlorates, where our DFT code's match a calculation with all the electrons."}, "notes": ["A Bader charge is not an oxidation state: in a salt it's usually smaller, and in an alloy it also counts how the atoms share the space.", "Our own script averages the atoms' charges, and gives any maximum of the density on a bond between two like atoms of a non-metal or metalloid to those atoms.", "The remaining notes are on the crystal's structure and ground state.", "The gap in r²SCAN is typically 20 to 30% too narrow, by our tests."], "values": {"mean_charges_e": {"Ba": 1.42, "Mo": 2.06, "N": -1.58}, "mean_basin_volumes_Å3": {"Ba": 27.1, "Mo": 11.9, "N": 19.7}}, "structure": {"cell": {"a": 10.399, "b": 12.175, "c": 10.877}, "sites": [["Ba", "8c", 0.0313, 0.1054, 0.1256], ["Ba", "8c", 0.1252, 0.643, 0.0287], ["Ba", "8c", 0.1997, 0.1192, 0.7213], ["Mo", "8c", 0.198, 0.114, 0.4041], ["N", "8c", 0.0728, 0.0162, 0.3477], ["N", "8c", 0.1209, 0.2186, 0.5036], ["N", "8c", 0.1895, 0.5366, 0.5059], ["N", "8c", 0.2113, 0.6774, 0.273]], "relaxed_in": "r²SCAN", "starting_structure": "a calculated one from the Materials Project"}, "ground_state": {"method": "r²SCAN", "program": "our DFT code", "energy_above_hull_meV_per_atom": 0, "magnetic_order": "none"}, "run_times": {"this_property": ["Our DFT code, r²SCAN single point with Bader charges (64 atoms, 36 k-points): 71 s on 16 vCPUs (AMD EPYC)."]}}